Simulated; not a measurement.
{"formula": "Sr2Rh4AgSn3", "space_group": "P-4m2", "property": "relaxed structure and formation energy", "method": {"name": "r²SCAN", "program": "dft", "known_error": "On alloys and other crystals with few anions or none in our tests, it missed measured formation enthalpies by 0.05 eV per atom and volumes by 1.5% on average. Its competing phases and elements may have used any of our builds. Put on one zero, their energies agreed within 0.13 meV per atom in nine of ten, but about one magnetic run in fifty ended in another state."}, "notes": ["A learned potential took the relaxation's first steps, and DFT finished it. No distortion of lower symmetry was looked for, except any that an order of spins or orbitals brings, so the crystal may be unstable against one.", "The values with spin–orbit coupling rest on a further run, with no atom moved. All the others leave it out.", "The hull is built from a list of measured and predicted phases of these elements, in the same method. Most of those were relaxed by a learned potential and then loosely by DFT, which in a few left the potential's cell as it was.", "In our tests the cohesive energies of 22 transition metals missed by 0.4 eV per atom on average, and a compound carries its elements' errors in proportion.", "The states at the Fermi level are averaged over about 0.1 eV.", "A label such as Rh1 counts that element's sites, in the structure's order.", "The formation energy is relative to fcc Sr (ferromagnetic in r²SCAN, unlike the real metal; the moments lower that metal by about 8 meV per Sr atom), fcc Rh, fcc Ag and grey Sn.", "Our list of phases has no other structure of this formula, so none was compared.", "r²SCAN puts grey tin, the reference for Sn, about 0.1 eV per atom too far below white tin, the metal (against the real difference in Mehl et al., arXiv:2010.07168). So a metal's formation energy can be about 0.1 eV too high for each Sn atom, as our fit to measured intermetallics also finds, with a wide scatter. That changes its energy above the hull only where elemental Sn is a competing phase."], "values": {"formation_energy_eV_per_atom": -0.55, "energy_above_hull_meV_per_atom": 30, "cohesive_energy_eV_per_atom": 4.35, "band_gap_eV": 0.0, "states_at_fermi_level_per_eV_per_atom": 0.4, "unenhanced_sommerfeld_coefficient_mJ_per_K2_per_mol_of_atoms": 0.94, "density_g_per_cm3": 8.01, "volume_Å3_per_atom": 21.78, "magnetic_order": "none", "formation_energy_with_spin_orbit_eV_per_atom": -0.548, "band_gap_with_spin_orbit_eV": 0.0, "states_at_fermi_level_with_spin_orbit_per_eV_per_atom": 0.4, "dimensions_of_bonding": 3, "is_polar": false, "nearest_neighbours_Å": {"Rh–Sn": 2.6, "Rh–Ag": 2.68, "Sr–Rh": 3.39}, "neighbours": {"Sr": "8 Rh (4 at 3.39 and 4 at 3.54 Å), 6 Sn (4 at 3.45 and 2 at 3.51 Å) and 2 Ag at 3.51 Å [1 more Sn at 4.11 Å]", "Rh1 and Rh2": "4 Sn at 2.62 Å, 4 Rh at 3.16 Å and 4 Sr at 3.54 Å", "Rh3": "3 Sn (1 at 2.60 and 2 at 2.68 Å), 2 Ag at 2.68 Å and 4 Sr at 3.39 Å", "Ag": "4 Rh at 2.68 Å, 4 Sn at 3.16 Å and 4 Sr at 3.51 Å [distorted cuboctahedron]", "Sn1": "4 Rh at 2.68 Å, 4 Ag at 3.16 Å and 4 Sr at 3.51 Å [distorted cuboctahedron]", "Sn2": "5 Rh (1 at 2.60 and 4 at 2.62 Å) and 4 Sr at 3.45 Å [1 more Sr at 4.11 Å]"}, "lowest_mixture_of_other_formulas": [{"formula": "SrRh3Sn2", "space_group": "P6/mmm", "share_of_atoms": 0.547, "formation_energy_eV_per_atom": -0.601, "structure_is_from": "Alexandria"}, {"formula": "Sr3Rh4Sn4", "space_group": "I-43m", "share_of_atoms": 0.293, "formation_energy_eV_per_atom": -0.705, "structure_is_by_analogy": true}, {"formula": "SrAg5", "space_group": "P6/mmm", "share_of_atoms": 0.12, "formation_energy_eV_per_atom": -0.181, "structure_is_from": "the Materials Project"}, {"formula": "Sr4Rh9Sn5", "space_group": "R-3m", "share_of_atoms": 0.04, "formation_energy_eV_per_atom": -0.581, "structure_is_from": "our own calculations"}], "energy_above_that_mixture_meV_per_atom": 30}, "structure": {"cell": {"a": 4.473, "c": 10.884}, "sites": [["Sr", "2g", 0, 0.5, 0.252], ["Rh", "1a", 0, 0, 0], ["Rh", "1b", 0.5, 0.5, 0], ["Rh", "2g", 0, 0.5, 0.6359], ["Ag", "1c", 0.5, 0.5, 0.5], ["Sn", "1d", 0, 0, 0.5], ["Sn", "2g", 0, 0.5, 0.8748]], "relaxed_in": "r²SCAN", "before_relaxation": {"source": "a calculated one from the Alexandria database", "space_group": "P-4m2", "cell": {"a": 4.47, "c": 11.127}, "sites": [["Sr", "2g", 0, 0.5, 0.2534], ["Rh", "1a", 0, 0, 0], ["Rh", "1b", 0.5, 0.5, 0], ["Rh", "2g", 0, 0.5, 0.6387], ["Ag", "1c", 0.5, 0.5, 0.5], ["Sn", "1d", 0, 0, 0.5], ["Sn", "2g", 0, 0.5, 0.8743]]}}, "notes_on_the_results": {"notes": ["No lower state came from starting with parallel or opposed spins."]}, "run_times": {"relaxation_and_ground_state": ["The learned potential PET-MAD, first guess at the structure, which DFT may not use (10 atoms): 14 s on 4 vCPUs (AMD EPYC).", "r²SCAN single point, 9 runs: from 15 s (10 atoms, 144 k-points, light settings) to 62 s (20 atoms, 72 k-points, spin-polarised, light settings) on 4 vCPUs, summing to 5.1 min.", "r²SCAN single point, 2 runs (20 atoms, 72 k-points, spin-polarised, light settings): 25 to 26 s each on 16 vCPUs (AMD EPYC).", "r²SCAN relaxation (10 atoms, 196 k-points, 5 steps): 10 s on 16 vCPUs (AMD EPYC).", "r²SCAN single point with band energies (10 atoms, 196 k-points, bands at 121 k-points): 16 s on 16 vCPUs (AMD EPYC).", "r²SCAN single point with density of states (10 atoms, 147 k-points, 1,176-point k-mesh for the density of states): 18 s on 16 vCPUs (AMD EPYC).", "r²SCAN+SOC single point with density of states (10 atoms, 147 k-points, 1,176-point k-mesh for the density of states): 47 s on 16 vCPUs (AMD EPYC).", "Together these used 59 vCPU-minutes."]}}